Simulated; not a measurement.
{"formula": "TiAu4Zn", "space_group": "C2/m", "property": "Mössbauer parameters", "of": {"nucleus": "197Au"}, "method": {"name": "r²SCAN", "program": "dft", "known_error": "Those of linear gold(I) were 11 to 38% too small, and those of square-planar gold(III) up to 1.9 mm/s off, most of all where the measured one is near zero."}, "notes": ["Spin–orbit coupling is left out, which can move the gradients at and beside Au. In our tests it moved some heavy elements' by next to nothing, and Bi's in Bi₂Se₃ by over half.", "The line was fitted to shifts from −1.47 to +2.45 mm/s, so one outside that range may be further off."], "structure": {"cell": {"a": 9.234, "b": 3.455, "c": 6.645, "beta": 109.61}, "sites": [["Ti", "2a", 0, 0, 0], ["Au", "4i", 0.3336, 0, 0.1668], ["Au", "4i", 0.3461, 0, 0.6679], ["Zn", "2c", 0, 0, 0.5]], "relaxed_in": "r²SCAN", "starting_structure": "a calculated one from the Alexandria database"}, "values": {"sites": {"Au1": {"isomer_shift_mm_per_s": null, "quadrupole_splitting_mm_per_s": -1.52, "Vzz_1e21_V_per_m2": -13.5, "asymmetry": 0.62, "Vzz_axis": "along its bonds to Au and Ti"}, "Au2": {"isomer_shift_mm_per_s": null, "quadrupole_splitting_mm_per_s": -1.39, "Vzz_1e21_V_per_m2": -13.0, "asymmetry": 0.13, "Vzz_axis": "along its bonds to Au and Zn"}}}, "ground_state": {"method": "r²SCAN", "program": "dft", "energy_above_hull_meV_per_atom": 13, "magnetic_order": "none"}, "notes_on_the_results": {"notes": ["The parameters are for atoms at rest. Velocities are for the γ ray of 77.3 keV. The splitting has the sign of eQVzz, for the ground level's tabulated quadrupole moment Q of +547 mb (Stone, IAEA, INDC(NDS)-0833, 2021). A site's number counts its element's sites in the structure's order.", "At Au1 the isomer shift comes out as +2.63 mm/s.", "At Au2 the isomer shift comes out as +2.38 mm/s.", "By Löwdin's projections in the DFT code, Au1's d orbitals hold 9.67 electrons, and dxy + dx²−y² − (dxz + dyz)/2 − dz² is +0.04, with z along the axis of Vzz; Au2's d orbitals hold 9.70 electrons, and dxy + dx²−y² − (dxz + dyz)/2 − dz² is +0.01, with z along the axis of Vzz. These counts move charge from anions to cations, so they compare only between sites with like neighbours, and to about 0.03 electron. A positive imbalance makes Vzz more positive, but uneven p orbitals, which aren't counted, often outweigh it.", "The isomer shift is against a source in Pt, from the density at the nucleus by a straight line that is fitted to the measured shifts of 12 sites. It misses those by nearly a fifth of their range, so the shift isn't given as a value."]}, "run_times": {"this_property": ["r²SCAN single point with electric field gradients (6 atoms, 4,224 k-points): 81 s on 16 vCPUs (Intel Xeon).", "r²SCAN single point with electric field gradients on a coarser k-mesh as a check (6 atoms, 1,920 k-points): 37 s on 4 vCPUs (Intel Xeon).", "r²SCAN single point (6 atoms, 972 k-points): 40 s on 4 vCPUs (AMD EPYC).", "Together these used 27 vCPU-minutes."]}}